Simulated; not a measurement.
{"material": "P4₂/mnm MgF₂(100) on Fm-3m Cu(110)", "what": "A dielectric film's permittivity, and the inverse capacitance of its ideal interface, calculated in r²SCAN+rVV10", "check_against_measurements": "The interface capacitance from this method failed its check against measurements, so it is only an ideal, abrupt interface's and shouldn't be taken for a real device's. On six measured capacitors it did worse than guessing, being about 60 m²/F too low for two of amorphous Al₂O₃, for which sapphire stood in, and from 7 too low to 9 too high for the others. The permittivities were far better than guessing, but also missed the bars that were set beforehand: the static one through a few crystals with soft modes, and the electronic one narrowly.", "cell": {"method": "Both lattices are from r²SCAN+rVV10 in VASP, and the electrode is strained to fit the film. This is the pair's smallest fit, whose faces needn't be those that would grow. The learned potential PET-MAD, with D3's dispersion, relaxed 32 placings and chose the endings and how the two lie. r²SCAN+rVV10 in our DFT code then relaxed the stack to 0.01 eV/Å, within any symmetry that it nearly had, and with the electrode's last 3 Å held where that potential left it. The DFT runs have no spin. It wasn't searched for unstable modes, and nothing tests whether the two would react.", "film": {"bulk_lattice_lengths_A": [4.586, 4.586, 3.027], "atoms": 60, "thickness_between_outer_atoms_A": 22.6, "plane_at_the_interface_before_relaxing": "2 F"}, "electrode": {"bulk_lattice_lengths_A": [3.569, 3.569, 3.569], "atoms": 24, "thickness_between_outer_atoms_A": 8.6, "plane_at_the_interface_before_relaxing": "3 Cu", "strain_in_the_plane": "+4.9% and −2.1%"}, "shortest_distance_across": "2.19 Å, from the electrode's Cu to the film's F"}, "definitions": "The permittivity is along the film's normal. For a film of thickness t, 1/C per area is t/(ε ε₀) plus this one interface's inverse capacitance, and a capacitor's other interface adds its own. t counts from where the film would begin if all its atoms had the density of its middle, and each Å by which that plane is moved into the film adds 11.29/ε m²/F. A negative value only means that the film acts thinner than t. The added oxide thickness is the same quantity in Å of SiO₂. The electrode's imperfect screening is included. A small part of that, the Fermi level's rise within its bands, was worked out from its levels outside the program. Here t counts from 1.66 Å above the electrode's highest atom. Our DFT code's own output counts t from the input's dielectric_boundary, midway between the two sides, and lacks that small part, so it prints another value.", "with_relaxed_ions": {"method": "r²SCAN+rVV10, on 6×5 k-points with 0.15 eV of Gaussian smearing. A charged sheet over the film draws in 3×10¹² electrons per cm², and the values come from a straight line through the potential's change in the film. The ions relax in its field, at 0 K, with the film free along its normal and in shear but clamped in its plane. Constant forces cancel those that the first relaxation left.", "program": "Our DFT code (PAW, 500 eV)", "known_error": "The permittivity was a median of 4% from measurements at room temperature, on 39 crystals, but four of the five measured above 30 came out 18 to 110% too high. The inverse capacitance failed its check, and in trials on about 40 stacks a thicker film, a tighter relaxation or an electrode's finer k-mesh moved it by up to 0.8 m²/F, but for one that then fell into another structure.", "errors_from_the_lines_bend_and_any_leak_alone": {"permittivity": 0.05, "inverse_capacitance_m2_per_F": 0.2}, "static_permittivity": 5.38, "inverse_interface_capacitance_m2_per_F": -2.6, "added_oxide_thickness_A": -0.9}, "with_frozen_ions": {"method": "r²SCAN+rVV10, on 6×5 k-points with 0.15 eV of Gaussian smearing. A charged sheet over the film draws in 3×10¹² electrons per cm², and the values come from a straight line through the potential's change in the film. The ions are frozen.", "program": "Our DFT code (PAW, 500 eV)", "known_error": "The permittivity was 5% too high on average, against 36 measured crystals. This inverse capacitance wasn't compared with measurements. A k-mesh twice as fine moved it by up to 0.3 m²/F on ten electrodes. VASP repeated it within 0.5 on five of the six stacks that had a value in both codes.", "errors_from_the_lines_bend_and_any_leak_alone": {"permittivity": 0.0007, "inverse_capacitance_m2_per_F": 0.03}, "electronic_permittivity": 1.96, "inverse_interface_capacitance_m2_per_F": 1.6, "added_oxide_thickness_A": 0.6}, "bulk_crystal": {"method": "The dielectric response of the film's bulk crystal in r²SCAN+rVV10, along the film's normal, at 0 K and in a fixed cell", "program": "our DFT code", "known_error": "Against measurements, the electronic value was 5% too high on average (41 crystals). The static one was a median of 5% off (43), but up to 60% too high where a mode is soft, and over three times too high in rutile.", "pressure_at_this_lattice_GPa": 1.2, "static_permittivity": 5.29, "electronic_permittivity": 1.96}, "structure": {"about": "As relaxed above. The first 60 atoms are the film's.", "cell_in_the_plane_A": [[0.0, 4.586], [-6.053, 0.0]], "symbols": "F Mg F F Mg F F Mg F F Mg F F Mg F F Mg F F Mg F F Mg F F Mg F F Mg F F Mg F F Mg F F Mg F F Mg F F Mg F F Mg F F Mg F F Mg F F Mg F F Mg F Cu Cu Cu Cu Cu Cu Cu Cu Cu Cu Cu Cu Cu Cu Cu Cu Cu Cu Cu Cu Cu Cu Cu Cu", "positions_A": "-3.08 1.61 39.16; -1.56 2.24 38.21; -3.07 3.33 37.38; -1.56 0.97 36.74; -3.07 0.01 35.89; -1.56 3.65 35.01; -3.07 1.36 34.45; -1.56 2.30 33.57; -3.07 3.23 32.68; -1.56 0.94 32.15; -3.07 0.01 31.26; -1.56 3.67 30.36; -3.08 1.38 29.84; -1.56 2.30 28.94; -3.08 3.23 28.05; -1.56 0.93 27.53; -3.08 0.01 26.63; -1.56 3.67 25.74; -3.08 1.38 25.21; -1.56 2.31 24.32; -3.07 3.24 23.44; -1.56 0.95 22.88; -3.07 0.01 22.00; -1.56 3.65 21.14; -3.07 1.34 20.54; -1.55 2.32 19.69; -3.08 3.30 18.90; -1.55 1.05 18.16; -3.07 4.58 17.45; -1.62 3.66 16.58; -0.05 1.61 39.16; -4.59 2.24 38.21; -0.05 3.33 37.38; -4.59 0.97 36.74; -0.05 0.01 35.89; -4.59 3.65 35.01; -6.10 1.36 34.45; -4.59 2.30 33.57; -0.05 3.23 32.68; -4.59 0.94 32.15; -0.05 0.01 31.26; -4.59 3.67 30.36; -0.05 1.38 29.84; -4.59 2.30 28.94; -0.05 3.23 28.05; -4.59 0.93 27.53; -0.05 0.01 26.63; -4.59 3.67 25.74; -0.05 1.38 25.21; -4.59 2.31 24.32; -0.05 3.24 23.44; -4.59 0.95 22.88; -0.05 0.01 22.01; -4.59 3.65 21.15; -0.05 1.35 20.55; -4.60 2.31 19.69; -0.05 3.30 18.85; -4.60 1.05 18.17; -0.05 4.54 17.32; -4.54 3.73 16.55; -2.17 0.68 6.00; -2.17 2.98 7.11; -2.17 0.69 8.41; -2.17 2.98 9.64; -2.16 0.68 10.89; -2.17 2.98 12.14; -2.17 0.68 13.44; -2.13 2.95 14.57; -4.19 2.21 6.00; -4.19 4.51 7.11; -4.19 2.22 8.41; -4.18 4.51 9.64; -4.18 2.21 10.88; -4.18 4.49 12.12; -4.16 2.20 13.41; -4.22 4.50 14.53; -0.15 3.74 6.00; -0.15 1.45 7.11; -0.15 3.75 8.41; -0.15 1.45 9.63; -0.15 3.74 10.88; -0.15 1.45 12.09; -0.15 3.74 13.37; -0.13 1.44 14.49"}, "run_times": ["structure search with the learned potential PET-MAD and D3 (84 atoms): 128 s on 16 vCPUs (Intel Xeon).", "r²SCAN+rVV10 relaxation of the stack in our DFT code (84 atoms): 281 s on 16 vCPUs (AMD EPYC).", "r²SCAN+rVV10 gating of the stack with frozen ions in our DFT code (84 atoms): 491 s on 16 vCPUs (AMD EPYC).", "r²SCAN+rVV10 gating of the stack with relaxed ions in our DFT code (84 atoms): 1,174 s on 32 vCPUs (AMD EPYC).", "r²SCAN+rVV10 dielectric response of the bulk crystal in our DFT code (6 atoms): 23 s on 16 vCPUs (AMD EPYC)."]}